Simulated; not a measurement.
{"formula": "Nb2PdS6", "space_group": "C2/m", "property": "dilute substitutional solute", "of": {"solute": "Al"}, "method": {"name": "r²SCAN+rVV10 supercell, relaxed in a fixed cell and corrected for its strain", "program": "dft", "known_error": "In pure non-magnetic metals, plain r²SCAN missed 22 measured heats of solution by 0.13 eV on average and up to 0.5, 32 changes of volume by 0.6 Å³ and up to 3.8, with transition metals' the worst, and 18 bindings with a vacancy by 0.07 eV and up to 0.2, and all three heats at saturation were 0.3 to 0.7 eV too high; no compound was checked."}, "notes": ["One atom of Al took the place of one of Pd or Nb or S in a supercell of 54 atoms that repeats every 9.8 Å, and the atoms were relaxed in the fixed cell. Each of five unlike sites was calculated.", "An element's sites are numbered in the order in which the structure lists them."], "caution": "Some of these results are doubtful; see the notes after them.", "structure": {"cell": {"a": 11.886, "b": 3.28, "c": 9.978, "beta": 115.8}, "sites": [["Pd", "2a", 0, 0, 0], ["Nb", "4i", 0.3157, 0, 0.7076], ["S", "4i", 0.0114, 0, 0.2402], ["S", "4i", 0.2174, 0, 0.1263], ["S", "4i", 0.34, 0, 0.4596]], "relaxed_in": "r²SCAN+rVV10", "starting_structure": "a calculated one from the Materials Project"}, "values": {"replaces": "Pd", "heat_of_solution_from_its_element_eV": -1.79, "chemical_potential_of_the_replaced_atom_for_that_heat_from_its_element_eV": -0.91, "heat_of_solution_at_saturation_eV": 1.04, "change_of_volume_Å3_per_solute_atom": -0.1}, "ground_state": {"method": "r²SCAN+rVV10", "program": "dft", "energy_above_hull_meV_per_atom": 0, "magnetic_order": "none"}, "notes_on_the_results": {"notes": ["Its heat of solution on Pd is −1.79 eV, counted from fcc Al (space group Fm-3m), so dissolving it gives off heat. That is for the growth of the host that favours the solute most, with a chemical potential, counted from the element at 0 K, of −0.91 eV for Pd, in equilibrium with solid NbS₃ from the Materials Project. The heat would be −0.70 eV on Nb, 0.60 eV on S3, 0.81 eV on S2 and 0.94 eV on S1, in the growth that favours each. So those differences needn't be site preferences. The Al prefers the site of Pd to that of Nb by 1.09 eV where the host is grown poorest in Pd or Nb, and the site of Pd to that of Nb by 1.47 eV where it is poorest in S. At saturation the heat on Pd is 1.04 eV, with chemical potentials, counted from the elements at 0 K, of −2.82 eV for Al and −0.91 eV for Pd, in equilibrium with solid NbS₂ from the Materials Project, solid NbS₃ from the Materials Project and solid Al₂S₃ from the Materials Project. The higher the heat at saturation, the less dissolves.", "With the Al on Pd, relaxing moves the nearest atoms: 4 S by 0.02 Å inwards. The Al stays on the site, and as nearest neighbours has 4 S at 2.31 Å. By the cell's stress and the host's bulk modulus, each atom of Al would hardly change the crystal's volume, by −0.1 Å³. This state has no moments, and no run started with one on the solute.", "On Nb the Al would change the volume by −0.6 Å³, and has 7 S at 2.36 to 3.29 Å and 1 Nb at 3.11 Å. On S3 it would change the volume by −2.8 Å³, ends 1.48 Å off the site, and has 3 S at 2.28 to 2.36 Å. On S2 it would change the volume by −2.7 Å³, ends 1.53 Å off the site, and has 3 S at 2.29 to 2.34 Å and 1 Pd at 2.38 Å. On S1 it would change the volume by −1.5 Å³, ends 1.59 Å off the site, and has 3 S at 2.35 to 2.45 Å and 1 Pd at 2.39 Å.", "No site between the atoms was calculated. Each cell was relaxed again after the Al had been pushed 0.3 Å off its place, so that no symmetry could hold it. That lowered the cell's energy by 0.09 eV for the lone Al on Nb, and the results above are for that form. A lower form may still have been missed. Zero-point motion and the entropy of vibrations are left out."]}, "run_times": {"this_property": ["Choice of a supercell: 2 s on 16 vCPUs (Intel Xeon).", "r²SCAN+rVV10 single point, 15 runs: from 11 s (9 atoms, 900 k-points) to 7.7 min (54 atoms, 150 k-points, spin-polarised) on 16 vCPUs, summing to 27 min.", "r²SCAN+rVV10 relaxation in a fixed cell, 17 runs (54 atoms, 16 k-points): from 20 s (4 steps) to 1.7 min (spin-polarised, 8 steps) on 16 vCPUs, summing to 14 min.", "Together these used 11 vCPU-hours.", "Its runs, timed or not, include those on the perfect crystal, but not any shared ones behind its elements' energies and its competing phases."]}}